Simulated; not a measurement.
{"formula": "Na2TcF6", "space_group": "P-3m1", "property": "band gap", "method": {"name": "HSE06, without phonons or spin–orbit coupling", "program": "dft", "known_error": "In our one test on a magnet of a 4d or 5d metal HSE06's gap was about 2 eV wider than the measured one, and in 44 magnetic insulators of 3d metals it missed by 0.7 eV on average."}, "notes": ["Whether the gap is direct is judged in the zone of the magnetic cell, which is twice as large as the crystal's primitive cell and folds its bands.", "Excitations within a partly filled d shell can absorb light far below this gap.", "The remaining notes are on the crystal's structure and ground state.", "r²SCAN can choose the wrong magnetic order, or give one to a crystal that really has none."], "structure": {"cell": {"a": 5.543, "c": 4.332}, "sites": [["Na", "2d", "1/3", "2/3", 0.3456], ["Tc", "1a", 0, 0, 0], ["F", "6i", 0.1695, 0.8305, 0.7575]], "relaxed_in": "r²SCAN", "starting_structure": "a calculated one from the Materials Project"}, "values": {"band_gap_eV": 4.36, "gap_type": "indirect", "least_direct_gap_eV": 4.44}, "ground_state": {"method": "r²SCAN", "program": "dft", "energy_above_hull_meV_per_atom": 85, "band_gap_eV": 2.75, "magnetic_order": "antiferromagnetic"}, "notes_on_the_results": {"notes": ["The remaining notes are on the crystal's structure and ground state.", "The crystal lies 85 meV per atom above another structure of this formula, one from OQMD in space group P4_2/mnm."]}, "run_times": {"this_property": ["HSE06 single point with band energies (18 atoms, 36 k-points, bands at 5 k-points, spin-polarised): 38 s on 16 vCPUs (AMD EPYC)."]}}